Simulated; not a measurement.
{"formula": "MnNiCu14", "space_group": "Amm2", "property": "relaxed structure and formation energy", "method": {"name": "r²SCAN", "program": "dft", "known_error": "On magnetic metals in our tests, it missed measured formation enthalpies by 0.08 eV per atom and volumes by 2% on average. Its competing phases and elements may have used any of our builds. Put on one zero, their energies agreed within 0.13 meV per atom in nine of ten, but about one magnetic run in fifty ended in another state."}, "notes": ["A learned potential took the relaxation's first steps, and DFT finished it. No distortion of lower symmetry was looked for, except any that an order of spins or orbitals brings, so the crystal may be unstable against one.", "The hull is built from a list of measured and predicted phases of these elements, in the same method. Most of those were relaxed by a learned potential and then loosely by DFT, which in a few left the potential's cell as it was.", "In our tests the cohesive energies of 22 transition metals missed by 0.4 eV per atom on average, and a compound carries its elements' errors in proportion.", "The states at the Fermi level are averaged over about 0.1 eV.", "A label such as Cu1 counts that element's sites, in the structure's order.", "The formation energy is relative to antiferromagnetic δ-Mn (lower in r²SCAN than its usual form), ferromagnetic fcc Ni and fcc Cu.", "Our list of phases has no other structure of this formula, so none was compared.", "r²SCAN can give a metal moments that are too large, or that the real one lacks, and can choose the wrong order."], "values": {"formation_energy_eV_per_atom": 0.002, "energy_above_hull_meV_per_atom": 38, "cohesive_energy_eV_per_atom": 3.9, "band_gap_eV": 0.0, "states_at_fermi_level_per_eV_per_atom": 0.3, "unenhanced_sommerfeld_coefficient_mJ_per_K2_per_mol_of_atoms": 0.7, "density_g_per_cm3": 9.0, "volume_Å3_per_atom": 11.57, "magnetic_order": "antiferromagnetic", "kind_of_order_is_decided_in_this_method": true, "net_moment_μB_per_formula_unit": 0.0, "dimensions_of_bonding": 3, "is_polar": true, "nearest_neighbours_Å": {"Cu–Cu": 2.5, "Mn–Ni": 2.52, "Ni–Cu": 2.52}, "neighbours": {"Mn": "2 Ni at 2.52 Å and 10 Cu (4 at 2.54 and 6 at 2.57 Å) [anticuboctahedron]", "Ni": "10 Cu (2 at 2.52, 2 at 2.53 and 6 at 2.55 Å) and 2 Mn at 2.52 Å [anticuboctahedron]", "Cu1, Cu2 and Cu6": "12 Cu at 2.51 to 2.56 Å [anticuboctahedron]", "Cu3": "11 Cu at 2.52 to 2.56 Å and 1 Ni at 2.53 Å [cuboctahedron]", "Cu4": "11 Cu at 2.51 to 2.56 Å and 1 Mn at 2.57 Å [cuboctahedron]", "Cu5": "8 Cu at 2.51 to 2.56 Å, 2 Ni at 2.52 and 2.55 Å and 2 Mn at 2.54 Å [anticuboctahedron]", "Cu7": "10 Cu at 2.50 to 2.56 Å, 1 Ni at 2.55 Å and 1 Mn at 2.57 Å [cuboctahedron]"}, "lowest_mixture_of_other_formulas": [{"formula": "Cu", "share_of_atoms": 0.875}, {"formula": "MnNi", "space_group": "Pm-3m", "share_of_atoms": 0.125, "formation_energy_eV_per_atom": -0.292, "structure_is_from": "the Materials Project"}], "energy_above_that_mixture_meV_per_atom": 38}, "structure": {"cell": {"a": 8.328, "b": 5.048, "c": 8.807}, "sites": [["Mn", "2a", 0, 0, 0], ["Ni", "2a", 0, 0, 0.499], ["Cu", "2b", 0.5, 0, 0.3315], ["Cu", "2b", 0.5, 0, 0.8309], ["Cu", "4c", 0.2472, 0, 0.6653], ["Cu", "4c", 0.2531, 0, 0.1671], ["Cu", "4d", 0, 0.2483, 0.2506], ["Cu", "4e", 0.5, 0.2494, 0.582], ["Cu", "8f", 0.2524, 0.248, 0.4159]], "relaxed_in": "r²SCAN", "before_relaxation": {"source": "a calculated one from the Alexandria database", "space_group": "Amm2", "cell": {"a": 8.39, "b": 5.115, "c": 8.95}, "sites": [["Mn", "2a", 0, 0, 0], ["Ni", "2a", 0, 0, 0.4995], ["Cu", "2b", 0.5, 0, 0.3316], ["Cu", "2b", 0.5, 0, 0.8311], ["Cu", "4c", 0.2479, 0, 0.6654], ["Cu", "4c", 0.2528, 0, 0.1668], ["Cu", "4d", 0, 0.2484, 0.2508], ["Cu", "4e", 0.5, 0.2494, 0.582], ["Cu", "8f", 0.2519, 0.2487, 0.4163]]}}, "run_times": {"relaxation_and_ground_state": ["The learned potential PET-OMat, first guess at the structure, which DFT may not use (16 atoms): 7 s on 4 vCPUs (AMD EPYC).", "r²SCAN single point (16 atoms, 48 k-points, spin-polarised): 36 s on 4 vCPUs (Intel Xeon).", "r²SCAN single point, 10 runs (spin-polarised): from 28 s (16 atoms, 256 k-points, light settings) to 3.8 min (32 atoms, 648 k-points) on 16 vCPUs, summing to 19 min.", "r²SCAN relaxation, 4 runs (spin-polarised): from 64 s (16 atoms, 240 k-points, 5 steps) to 9.3 min (32 atoms, 648 k-points, 6 steps) on 16 vCPUs, summing to 16 min.", "r²SCAN single point with band energies (32 atoms, 648 k-points, bands at 136 k-points, spin-polarised): 9.2 min on 16 vCPUs (Intel Xeon).", "Together these used 12 vCPU-hours."]}}